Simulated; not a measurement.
{"fragment": "CH3", "formula": "CH3", "covered_by": "C*, 15 in the cell, or 9.8 a nm²", "face": "NbSi₂(10-12)", "about": "Part of a network of reactions for the thermal atomic layer deposition of NbSi2 on itself. The slab was cut from the crystal at rev-vdW-DF2's lattice (a = 4.810, c = 6.607 Å), and is 7.6 Å thick, with its lowest 52% of atoms held and Si outermost. In rev-vdW-DF2 it had the lowest surface energy, by only 1 to 3%, of 24 endings of 6 low-index faces that aren't polar, each in its smallest cell, at chemical potentials midway between those of the film's equilibria with its two neighbouring solids. In rev-vdW-DF2's tests of this slab with Cl, CO and an adatom, a finer k-mesh than the energies' moved an energy of adsorption by up to 0.006 eV (0.5%), a wider cell (where the site was the same) by 0.01 eV (1.0%), and more held layers by 0.03 eV (2.5%), where the percentages are of those energies' mean size.", "method": "Plane-wave PAW DFT in our DFT code. rev-vdW-DF2 made the structures and vibrations, from starts that learned potentials proposed, and r²SCAN+rVV10, optB88-vdW and RPBE are single points on those structures. optB88-vdW is close kin to rev-vdW-DF2, so their agreement shows little. RPBE has no dispersion, so it binds large fragments too weakly, to the slab and to each other. A star marks what is adsorbed. Energies are electronic, with no zero-point energy unless they say so. PET-MAD ran with D3 dispersion. The slab is Nb27Si60, with its lowest 45 atoms held, in a cell of 1.53 nm² by 25 Å, with a dipole correction. Its k-mesh is 2×2 shifted for structures and 3×3 shifted for energies, which are extrapolated from a Gaussian smearing of 0.2 eV. Each energy had a search for lower electronic states. rev-vdW-DF2's also tested for a magnet, and the other methods have spin only where it found one. In a bond or a structure the slab's atoms are marked (s) and the layer's (l), and z is from the slab's highest atom under the layer alone. Atoms count as bonded within 1.22 times the sum of their covalent radii plus 0.1 Å, and hollows of different stacking aren't told apart. Wavenumbers are with the slab held still, so by the reduced mass the stretch of a bond to one of its atoms is too low, by up to about half where that atom is much the lighter. The layer is held still too, so the stretch of a heavy atom's bond to one of its light atoms can be several times too low. The layer's copies are spectators, and whatever the equation names is added to them. Every structure has that same count, which stay whole on the slab but are arranged anew, and its energy is taken against the layer alone, as its own search arranged it, which needn't be the lowest way. What is added can squeeze the spectators into the rest of a small cell, which can cost more than on a wide face at this coverage. Only a metal atom that is added, bare or in a complex, may bond to spectators, and not if one of its ligands is their like. Any other bond to one counts as another species, and so as another step. Whether such a layer would form, or last at a process's temperature, isn't tested here.", "the_layer_alone_in_rev-vdW-DF2": {"copies_by_their_bonds": {"C to 2 Nb and 1 Si": 4, "C to 1 Nb and 2 Si": 3, "C to 2 Nb and 3 Si": 3, "C to 1 Nb and 3 Si": 2, "C to 2 Nb and 2 Si": 1, "C to 1 Nb and 4 Si": 1, "C to 3 Nb and 2 Si": 1}, "copies_under_a_slab_atom": 10, "it_rebuilds_the_face": "It moves atoms of the slab by up to about 1.7 Å."}, "known_errors": ["Against 9 binding energies of H, O and small molecules on Ru, Rh and Ir, derived from measurements, the mean absolute error was 0.33 eV (29% of the mean size) in rev-vdW-DF2, 0.49 (43%) in r²SCAN+rVV10, 0.33 (29%) in optB88-vdW and 0.29 (25%) in RPBE. In rev-vdW-DF2, all of them were too strong. RPBE's error is mostly that of NH₃ and two alkanes, which it binds too weakly or not at all. In rev-vdW-DF2, 7 differences between them of over 0.2 eV (0.61 on average) were 25% off, and 100% had the right sign. So rev-vdW-DF2 missed our pass mark (0.2 eV and 25%, with differences under 50% off and 85% right in sign). Trends between faces are barely tested. No measured case had a halogen, a precursor or a large ligand, or was on Mo or a compound.", "That check is of clean faces. Among spectators only two values were checked, water's binding among O on Ru and CO's barrier to burning among O on Rh (with 0.44 of a layer, against the measured 0.5), and the mean absolute error was 0.18 eV (20% of the mean size) in rev-vdW-DF2, 0.33 (37%) in r²SCAN+rVV10, 0.18 (21%) in optB88-vdW and 0.27 (30%) in RPBE. These are too few for a pass.", "A lower arrangement may exist. A fragment that is no step's reactant has seldom had such a start.", "Of 161 random states and tops on covered faces, a search twice as long from another seed found one lower by over 0.1 eV for 29 (18%), by 1.12 eV at most, and only a higher one for 25. It found one for 1 of the 2 that had none.", "In 14 random cases with no spin in the narrower cells, VASP's r²SCAN+rVV10 gave the saddles' heights over their two ends within 0.008 eV of this program's on average (1.0% of their mean size), and 0.04 eV at worst."], "search": "The learned potential PET-MAD relaxed 118 starts, and then 64 changes to the lowest. Some were set aside, as two spectators came within bonding distance (68 starts); one of the slab's atoms left its site (3 starts); it bonded to a spectator (2 starts). Another learned potential relaxed the lowest again. DFT relaxed 5 of the proposed structures.", "reaction": "CH3(g) → CH3*", "its_energy_eV": {"covered": {"rev-vdW-DF2": -2.92, "r²SCAN+rVV10": -2.83, "optB88-vdW": -2.95, "RPBE": -2.47, "range": "0.48 eV, 17% of their mean size (0.12 eV without RPBE)", "signs": "agree"}, "clean": {"rev-vdW-DF2": -2.55, "r²SCAN+rVV10": -2.52, "optB88-vdW": -2.48, "RPBE": -2.03}}, "rise_from_the_clean_face_eV": {"rev-vdW-DF2": -0.36, "r²SCAN+rVV10": -0.31, "optB88-vdW": -0.47, "RPBE": -0.44, "range": "0.16 eV, 41% of their mean size (0.16 eV without RPBE)", "signs": "agree"}, "in_rev-vdW-DF2": {"bonded": "C to 1 Si", "bonded_on_the_clean_face": "C to 1 Nb and 1 Si; H to 1 Nb", "bonds_to_the_slab_Å": {"C1–Si(s)": [1.88]}, "own_bonds_Å": {"C1–H2": 1.1, "C1–H3": 1.1, "C1–H4": 1.1}, "bader_charge_e": -0.62, "bader_charges_e": {"C1": -0.71, "H2": 0.02, "H3": 0.04, "H4": 0.03}, "work_function_eV": {"the_layer_alone": 4.7, "with_it": 4.61}, "to_the_nearest_spectators_Å": ["C1–C(l) 3.09", "H2–C(l) 3.25", "H3–C(l) 3.61"], "structure_Å": "C1 0.00 0.00 1.21; H2 1.06 0.19 1.46; H3 -0.27 -1.01 1.57; H4 -0.63 0.74 1.74; Si(s) -0.29 0.12 -0.65; C(l) -2.12 -0.24 -1.02; C(l) 3.09 1.49 -0.72; C(l) -1.60 -3.36 -0.83"}, "doubts": ["Some of these results are doubtful; see the notes after them."], "notes_on_the_results": {"doubts": ["CH3*, with the layer, moves an atom of the slab by about 2.09 Å, so it doesn't simply lie on the face as that was cut.", "The layer itself may not last. In rev-vdW-DF2 a structure of it in which one of the slab's atoms left its site lay 2.50 eV lower, and was set aside."]}, "run_times": ["a search for a fragment's layers with the learned potential PET-MAD (105 atoms): 4,104 s on 16 vCPUs (AMD EPYC).", "anneals by molecular dynamics, and relaxations with a learned potential, and not DFT (102 atoms): 123 s on one shared H100.", "relaxations with a learned potential, and not DFT, 2 runs (102 to 106 atoms): 1 to 2 s each on one shared H100.", "rev-vdW-DF2 relaxation of a slab in our DFT code, 8 runs (102 to 106 atoms): 129 to 339 s each on 16 vCPUs (AMD EPYC, Intel Xeon).", "rev-vdW-DF2 single point on a slab in our DFT code, with a search for lower electronic states, 6 runs (102 to 106 atoms): 55 to 325 s each on 16 vCPUs (AMD EPYC, Intel Xeon).", "a search for a fragment's poses with the learned potential PET-MAD (91 atoms): 229 s on 16 vCPUs (Intel Xeon).", "a search for a fragment's poses among spectators with the learned potential PET-MAD (106 atoms): 923 s on 16 vCPUs (AMD EPYC).", "r²SCAN+rVV10 single point on a slab in our DFT code, with a search for lower electronic states, 3 runs (102 to 106 atoms): 151 to 408 s each on 16 vCPUs (AMD EPYC, Intel Xeon).", "optB88-vdW single point on a slab in our DFT code, with a search for lower electronic states, 3 runs (102 to 106 atoms): 70 to 155 s each on 16 vCPUs (AMD EPYC, Intel Xeon).", "RPBE single point on a slab in our DFT code, with a search for lower electronic states, 3 runs (102 to 106 atoms): 44 to 74 s each on 16 vCPUs (Intel Xeon).", "rev-vdW-DF2 force constants of an adsorbate by finite differences in our DFT code (106 atoms): 563 s on 16 vCPUs (AMD EPYC)."]}